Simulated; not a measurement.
{"subject": "A step of wet etching: the Zn–O bond of Zn(OH)(H₂O)₂–OSn(OH)₃, attacked in water by HCl, with 3 further water molecules", "context": "The cluster is a free molecule that stands for one site of an oxide of In, Ga, Zn or Sn, such as IGZO or ITO, with no lattice to hold it. A metal starts with at most four neighbours here, fewer than it has in many solids, and so may react far more easily than its film. Its levels include its uptake of water, which is taken to be fast, so they aren't like for like with a nonmetal's. It can take up only the case's own few waters, which it shares with any second metal, so it may still have too few. The etchant is met in hydrochloric acid and the SC-2 clean. Clusters and etchants are crossed systematically, so this needn't be a workable etch, and one step's rate isn't a film's etch rate.", "cluster_smiles": "[OH][Sn]([OH])([OH])[O:2][Zn:1]([OH])(<-[OH2])<-[OH2]", "etchant_smiles": "[ClH:3]", "numbered_atoms": "1 is the centre, 2 leaves it, and 3 or an atom like it attacks. Protons on N, O, S and halogens are free to move, so the names are of the starting forms.", "total_charge": 0, "method": {"search": "A learned potential (OrbMol-v2), with a correction for the solvent that we fitted to DFT, searched at random for the complexes, intermediates and saddles, with protons passing directly or by way of the other molecules. It kept only paths on which the named etchant breaks the named bond, though a water may bind the centre too, and which leave the cluster's other bonds whole. So an attack by another of the molecules, on another bond or on a capping group may be faster. It also left out structures with a further bridge to a metal, which can be much lower. Most of that search ran on a quicker network that we taught to copy the potential, which then refined the lowest. A second search tried more of the waters on each metal, and other ways of sharing them and their protons, at the minima and saddles of the likelier paths, and a third did so again at those that then seemed to decide the barrier. DFT converged those that seemed clearly lower, and ωB97M-V chose among them. B3LYP-D4 binds each of a metal's ligands about 10 kJ/mol more weakly than ωB97M-V. That, and its liking for H₃O⁺, were then allowed for in choosing those forms, the paths and the side wells. All structures are closed shells, so no path by way of radicals, or of the solid's own electrons and holes, was searched.", "structures_and_vibrations": "B3LYP-D4 in PySCF, in a C-PCM continuum of water with SMD's radii (but at least 2 Å for metals), then converged the lowest candidates, followed each saddle downhill to both its ends by relaxations in short steps, and gave the vibrations, by differences of its forces. Its basis is def2-SVP on H to F, and def2-TZVP on heavier atoms without the main groups' f functions, with diffuse functions on N, chalcogens and halogens. Every structure, vibration and energy here is from DFT or beyond. ", "energies": "Final energies are single points by PySCF, in the def2-TZVPD basis with density fitting, in SMD's continuum of water at 25 °C, with SMD18's radii for Br and I and at least 2 Å for each metal. Elements past Kr have def2's scalar-relativistic core potentials, and there is no other relativity, no spin–orbit coupling and no counterpoise correction. The second continuum is C-PCM, with 1.2 times the van der Waals radii (1.32 Å for H, and at least 2.4 Å for metals) and no surface tensions. The values in a vacuum are on the same structures. There most ions with two or more negative charges don't bind their last electrons, which only the basis holds in. CCSD(T) is a composite estimate of its basis limit in a vacuum, with ωB97M-V's solvation energy added: Hartree–Fock in quadruple zeta, MP2's correlation extrapolated from triple and quadruple zeta (both by PySCF), and Psi4's DLPNO-CCSD(T) less its local MP2 in triple zeta, with its normal cut-offs, but for a tight one on pairs and looser ones on triples. The bases are jun-cc-pV(n+d)Z for H, B to F and Al to Cl, cc-pwCVnZ for the d block, and aug-cc-pwCVnZ less its highest diffuse shell for the heavier p block, with core potentials from Cu on. The d block's outer cores and the heavier p block's d shells are correlated, and other cores are frozen. On 14 small reactions of ours, the local approximation was 0.014 eV (0.6% of their mean size) from canonical CCSD(T) on average, and at most 0.04 eV (3%), and bound every complex a little too weakly.", "charges_and_bond_orders": "Charges, Wiberg's bond orders (both in intrinsic atomic orbitals) and frontier levels are ωB97M-V's in SMD. Atoms are numbered by their lines in that point's own structure, and angles are in degrees.", "free_energies": "A free energy adds to each method's energy the zero-point and thermal terms of a rigid rotor and harmonic oscillator, with Grimme's free-rotor entropy for soft modes, at 1 mol/L. Each state is the lowest arrangement that was found for it, with no symmetry number or entropy of conformers, so values are for one bond. Changes of conformer and of hydrogen bonds, the moves of protons away from an intermediate's centre or within the reactants' and products' complexes, and a metal's uptake of water are all taken to be fast.", "barriers_and_rates": "The barrier is the largest rise in free energy along the path, from the separate reactants, their complex, or any intermediate that is reached before that rise's top. B3LYP-D4, with estimated thermal terms, judges which minima off the path are so reached. But where such a minimum seemed deep enough to raise the barrier, and its way in lay within about 30 kJ/mol of that top, ωB97M-V at 25 °C settles it for all methods. Every method's barrier is along the path that is lowest by ωB97M-V, which needn't be its own lowest. Rates are Eyring's, with no tunnelling or recrossing. The continuum is that of pure water at 25 °C at every temperature, which is a rough stand-in for a hot or concentrated bath, and its own entropy is counted in the energy. Bringing molecules together costs a gas's entropy here, so a barrier from the separate reactants probably grows too fast with temperature, by roughly 15 kJ/mol in 100 K, and these rates give no reliable activation energy."}, "known_errors": "These calculations missed their check against measurements, in every method. On 31 measured rates of molecules in water, ωB97M-V's barriers are 13 kJ/mol (17%) off on average, which is over a hundredfold in rate. It orders 49 of 53 clearly different pairs of molecules' rates rightly, but its differences are about as far off as the measured ones are large. Against 19 etch rates of Si, Ge and their compounds, each taken as one site's barrier, it's 27 kJ/mol (30%) off, and orders only 16 of 21 clear pairs rightly, so it doesn't predict selectivities. Its 22 activation energies are 30 kJ/mol (51%) too low on average. No molecule tested an oxidation, fluoride's attack on Si, or any bond of Si or Ge but Si–O, and nothing tested HfO₂, ZrO₂, a low-k film or any III–V compound but AlN. For metals, ωB97M-V's barriers are 15 kJ/mol (29%) too low on average for eight exchanges on dissolved Al and Ga. Against nine etch rates of metals' oxides they are 44 (54%) too low, and order only 8 of 14 clear pairs rightly. In our own tests, three new searches in place of the one, with an earlier and less thorough way of following them up, moved 102 barriers by 4 kJ/mol (6%) on average, 13 of them by over 10, and by at most 26. Converging and vibrating the structures again in a triple-zeta basis on every atom moved 21 smaller cases' barriers by 1.2 kJ/mol (1.4%) on average, and by at most 4. The forces leave out the grid's response. Adding it, on a finer grid, moved 34 structures' free energies by 0.3 kJ/mol on average (0.4% of a typical barrier), and by at most 3.", "separate_reactants": {"about": "The zero of every level is the cluster alone at 1 mol/L, and the etchant together with its waters at 1 mol/L, each in the continuum. That leaves out the coming together of Cl⁻ and H₃O⁺ from a dilute bath, whose free energy is +22 kJ/mol by ωB97M-V at 1 mol/L, from three waters round each. Its metal has taken up no more water there, so the other levels include any that it then binds.", "cluster": {"centre": "Zn2", "centre's_charge": 1.55, "centre's_neighbours": [{"atoms": "Zn2–O5", "group": "O(Sn), which leaves", "length_ang": 1.94, "bond_order": 0.2, "charge": -1.22, "hydrogen_bonds_accepted": 0}, {"atoms": "Zn2–O1", "group": "OH", "length_ang": 1.889, "bond_order": 0.28, "charge": -1.2, "hydrogen_bonds_accepted": 0, "angle_from_the_leaving_atom": 133}, {"atoms": "Zn2–O3", "group": "OH₂", "length_ang": 2.127, "bond_order": 0.11, "charge": -0.83, "hydrogen_bonds_accepted": 0, "angle_from_the_leaving_atom": 100}, {"atoms": "Zn2–O4", "group": "OH₂", "length_ang": 2.114, "bond_order": 0.1, "charge": -0.83, "hydrogen_bonds_accepted": 0, "angle_from_the_leaving_atom": 101}], "highest_filled_eV": -10.259, "lowest_empty_eV": -0.176}, "etchant_with_its_waters": {"molecules": "Cl⁻ + H₃O⁺ + 2 H₂O", "highest_filled_eV": -9.665}}, "mechanism": "binding first: the metal takes a new group, beside its waters or in place of one, and the bond breaks afterwards", "lowest_path_found": [{"point": "the reactants' complex", "molecules": "SnZnH₁₅O₁₀⁺ + Cl⁻", "free_energy_at_25_C_kJ_per_mol": {"ωB97M-V": -142.0, "PBE0-D3(BJ)": -122.5, "r²SCAN-D4": -135.8, "LC-ωPBE-D3(BJ)": -131.2, "ωB97M-V in C-PCM": -165.6}, "energy_without_thermal_terms_by_ωB97M-V_kJ_per_mol": -206.1, "centre": "Zn6", "centre's_charge": 1.56, "centre's_neighbours": [{"atoms": "Zn6–O5", "group": "OH(Sn), which leaves", "length_ang": 2.056, "bond_order": 0.14, "charge": -0.98, "hydrogen_bonds_accepted": 0}, {"atoms": "Zn6–O7", "group": "OH₂", "length_ang": 2.166, "bond_order": 0.1, "charge": -0.81, "hydrogen_bonds_accepted": 0, "angle_from_the_leaving_atom": 93}, {"atoms": "Zn6–O8", "group": "OH₂", "length_ang": 2.119, "bond_order": 0.12, "charge": -0.83, "hydrogen_bonds_accepted": 0, "angle_from_the_leaving_atom": 91}, {"atoms": "Zn6–O9", "group": "OH₂", "length_ang": 2.179, "bond_order": 0.1, "charge": -0.81, "hydrogen_bonds_accepted": 0, "angle_from_the_leaving_atom": 179}, {"atoms": "Zn6–O12", "group": "OH₂", "length_ang": 2.17, "bond_order": 0.1, "charge": -0.81, "hydrogen_bonds_accepted": 0, "angle_from_the_leaving_atom": 91}, {"atoms": "Zn6–O13", "group": "OH₂", "length_ang": 2.129, "bond_order": 0.12, "charge": -0.83, "hydrogen_bonds_accepted": 0, "angle_from_the_leaving_atom": 94}]}, {"point": "saddle 1", "what": "Between the two ends of its descents, Zn6–Cl10 forms.", "unstable_mode_per_cm": "79i", "that_mode_mostly_changes": ["Zn6–Cl10"], "free_energy_at_25_C_kJ_per_mol": {"ωB97M-V": -133.5, "PBE0-D3(BJ)": -118.1, "r²SCAN-D4": -128.8, "LC-ωPBE-D3(BJ)": -129.0, "ωB97M-V in C-PCM": -152.3}, "energy_without_thermal_terms_by_ωB97M-V_kJ_per_mol": -197.3, "centre": "Zn6", "centre's_charge": 1.56, "centre's_neighbours": [{"atoms": "Zn6–O5", "group": "OH(Sn), which leaves", "length_ang": 1.952, "bond_order": 0.18, "charge": -0.99, "hydrogen_bonds_accepted": 0}, {"atoms": "Zn6–O8", "group": "OH₂", "length_ang": 2.022, "bond_order": 0.15, "charge": -0.81, "hydrogen_bonds_accepted": 0, "angle_from_the_leaving_atom": 123}, {"atoms": "Zn6–O9", "group": "OH₂", "length_ang": 2.015, "bond_order": 0.16, "charge": -0.86, "hydrogen_bonds_accepted": 0, "angle_from_the_leaving_atom": 107}, {"atoms": "Zn6–Cl10", "group": "Cl", "length_ang": 3.049, "bond_order": 0.05, "charge": -0.78, "hydrogen_bonds_accepted": 2, "angle_from_the_leaving_atom": 90}, {"atoms": "Zn6–O12", "group": "OH₂", "length_ang": 2.031, "bond_order": 0.14, "charge": -0.85, "hydrogen_bonds_accepted": 0, "angle_from_the_leaving_atom": 100}]}, {"point": "intermediate 1", "what": "an intermediate with the bond whole, and a new group other than water on the metal", "molecules": "SnZnH₁₃O₉Cl + H₂O", "free_energy_at_25_C_kJ_per_mol": {"ωB97M-V": -162.7, "PBE0-D3(BJ)": -143.7, "r²SCAN-D4": -158.4, "LC-ωPBE-D3(BJ)": -154.8, "ωB97M-V in C-PCM": -183.7}, "energy_without_thermal_terms_by_ωB97M-V_kJ_per_mol": -235.2, "centre": "Zn6", "centre's_charge": 1.52, "centre's_neighbours": [{"atoms": "Zn6–O5", "group": "OH(Sn), which leaves", "length_ang": 2.024, "bond_order": 0.14, "charge": -0.98, "hydrogen_bonds_accepted": 0}, {"atoms": "Zn6–O7", "group": "OH₂", "length_ang": 2.173, "bond_order": 0.1, "charge": -0.84, "hydrogen_bonds_accepted": 0, "angle_from_the_leaving_atom": 89}, {"atoms": "Zn6–O9", "group": "OH₂", "length_ang": 2.191, "bond_order": 0.1, "charge": -0.83, "hydrogen_bonds_accepted": 0, "angle_from_the_leaving_atom": 90}, {"atoms": "Zn6–Cl10", "group": "Cl", "length_ang": 2.277, "bond_order": 0.28, "charge": -0.81, "hydrogen_bonds_accepted": 0, "angle_from_the_leaving_atom": 126}, {"atoms": "Zn6–O12", "group": "OH₂", "length_ang": 2.086, "bond_order": 0.12, "charge": -0.84, "hydrogen_bonds_accepted": 0, "angle_from_the_leaving_atom": 105}]}, {"point": "saddle 2", "what": "Between the two ends of its descents, Zn6–O5 breaks.", "unstable_mode_per_cm": "76i", "that_mode_mostly_changes": ["O5–Zn6"], "free_energy_at_25_C_kJ_per_mol": {"ωB97M-V": -132.6, "PBE0-D3(BJ)": -114.8, "r²SCAN-D4": -127.5, "LC-ωPBE-D3(BJ)": -122.7, "ωB97M-V in C-PCM": -154.0}, "energy_without_thermal_terms_by_ωB97M-V_kJ_per_mol": -207.1, "centre": "Zn6", "centre's_charge": 1.52, "centre's_neighbours": [{"atoms": "Zn6–O5", "group": "OH(Sn), which leaves", "length_ang": 2.568, "bond_order": 0.04, "charge": -0.92, "hydrogen_bonds_accepted": 1}, {"atoms": "Zn6–O7", "group": "OH₂", "length_ang": 2.151, "bond_order": 0.11, "charge": -0.82, "hydrogen_bonds_accepted": 0, "angle_from_the_leaving_atom": 77}, {"atoms": "Zn6–O8", "group": "OH₂", "length_ang": 2.12, "bond_order": 0.12, "charge": -0.84, "hydrogen_bonds_accepted": 0, "angle_from_the_leaving_atom": 87}, {"atoms": "Zn6–O9", "group": "OH₂", "length_ang": 2.119, "bond_order": 0.12, "charge": -0.83, "hydrogen_bonds_accepted": 0, "angle_from_the_leaving_atom": 85}, {"atoms": "Zn6–Cl10", "group": "Cl", "length_ang": 2.316, "bond_order": 0.24, "charge": -0.83, "hydrogen_bonds_accepted": 0, "angle_from_the_leaving_atom": 168}, {"atoms": "Zn6–O12", "group": "OH₂", "length_ang": 2.17, "bond_order": 0.1, "charge": -0.81, "hydrogen_bonds_accepted": 0, "angle_from_the_leaving_atom": 67}]}, {"point": "the products' complex", "molecules": "SnH₇O₆⁻ + ZnH₆O₃Cl⁺ + H₂O", "free_energy_at_25_C_kJ_per_mol": {"ωB97M-V": -155.9, "PBE0-D3(BJ)": -147.6, "r²SCAN-D4": -157.8, "LC-ωPBE-D3(BJ)": -156.9, "ωB97M-V in C-PCM": -177.2}, "energy_without_thermal_terms_by_ωB97M-V_kJ_per_mol": -215.8, "centre": "Zn6", "centre's_charge": 1.52, "centre's_neighbours": [{"atoms": "Zn6–O5", "group": "OH(Sn), which leaves", "length_ang": 3.769, "bond_order": 0, "charge": -0.89, "hydrogen_bonds_accepted": 1}, {"atoms": "Zn6–O8", "group": "OH₂", "length_ang": 2.011, "bond_order": 0.14, "charge": -0.87, "hydrogen_bonds_accepted": 0}, {"atoms": "Zn6–O9", "group": "OH₂", "length_ang": 2.019, "bond_order": 0.14, "charge": -0.86, "hydrogen_bonds_accepted": 0}, {"atoms": "Zn6–Cl10", "group": "Cl", "length_ang": 2.231, "bond_order": 0.3, "charge": -0.8, "hydrogen_bonds_accepted": 0}, {"atoms": "Zn6–O12", "group": "OH₂", "length_ang": 2.015, "bond_order": 0.14, "charge": -0.86, "hydrogen_bonds_accepted": 0}]}], "barrier": {"at_25_C_kJ_per_mol": {"ωB97M-V": 30.1, "PBE0-D3(BJ)": 28.9, "r²SCAN-D4": 30.9, "LC-ωPBE-D3(BJ)": 32.1, "ωB97M-V in C-PCM": 29.7}, "range_over_the_methods_kJ_per_mol": 3.2, "that_range_as_percent_of_ωB97M-V's_barrier": 11, "by_ωB97M-V_it_runs": "from intermediate 1 to saddle 2", "its_parts_by_ωB97M-V_kJ_per_mol": {"energy_in_a_vacuum": 6.5, "the_continuum": 21.6, "zero_point_energy": 0.2, "thermal_enthalpy": -2.1, "minus_T_times_entropy": 3.9}, "the_same_rise_by_the_structures'_B3LYP-D4_kJ_per_mol": 31.6}, "rates": [{"celsius": 25, "barrier_by_ωB97M-V_kJ_per_mol": 30.1, "log10_of_the_rate_per_second_with_1_mol_per_L_of_etchant_with_its_parts_together": {"ωB97M-V": 7.5, "PBE0-D3(BJ)": 7.7, "r²SCAN-D4": 7.4, "LC-ωPBE-D3(BJ)": 7.2, "ωB97M-V in C-PCM": 7.6}}, {"celsius": 80, "barrier_by_ωB97M-V_kJ_per_mol": 30.9, "log10_of_the_rate_per_second_with_1_mol_per_L_of_etchant_with_its_parts_together": {"ωB97M-V": 8.3, "PBE0-D3(BJ)": 8.5, "r²SCAN-D4": 8.2, "LC-ωPBE-D3(BJ)": 8.0, "ωB97M-V in C-PCM": 8.4}}], "net_reaction": {"about": "That bond's reaction with the neutral reagent, between separate molecules in the continuum with no explicit water, each at 1 mol/L but for water, which is pure. Against eight measured equilibria, ωB97M-V's net reactions are 28 kJ/mol (109%) too favourable for the four in which HF replaces a borate's OH, and 6 (47%) off on average for the rest.", "smiles": "Cl + [OH][Zn](<-[OH2])(<-[OH2])[O][Sn]([OH])([OH])[OH] >> [OH][Sn]([OH])([OH])[OH] + [OH][Zn](<-[OH2])(<-[OH2])[Cl]", "free_energy_at_25_C_kJ_per_mol": {"ωB97M-V": -107.8, "PBE0-D3(BJ)": -107.2, "r²SCAN-D4": -101.2, "LC-ωPBE-D3(BJ)": -106.9, "CCSD(T)": -103.6, "ωB97M-V in C-PCM": -99.9}, "energy_without_thermal_terms_by_ωB97M-V_kJ_per_mol": -81.9}, "starts_in_the_search": 12398, "series": ["Zn(OH)(H₂O)₂ bound to a metal through O, in which what changes is the group that leaves", "Zn(OH)(H₂O)₂–OSn(OH)₃ with each etchant"], "structures_ang": {"the separate cluster": ["O 1.098 -1.063 3.352", "Zn 0.649 -0.524 1.598", "O 0.234 1.559 1.479", "O -1.304 -1.234 1.210", "O 1.498 -0.805 -0.123", "Sn 0.524 -0.113 -1.642", "O 1.264 -0.214 -3.478", "O -1.283 -0.991 -1.502", "O 0.291 1.840 -1.240", "H 2.000 -0.791 3.575", "H 0.158 1.841 0.530", "H -0.598 1.819 1.905", "H -2.008 -0.744 1.663", "H -1.501 -1.165 0.239", "H 1.357 -1.136 -3.773", "H -1.971 -0.546 -2.026", "H -0.407 2.266 -1.766"], "the reactants' complex": ["O -2.539 1.019 -2.839", "Sn -1.032 -0.240 -2.427", "O -1.267 -2.023 -1.491", "O -1.113 -1.020 -4.315", "O -1.054 0.535 -0.492", "Zn 0.239 0.156 1.061", "O -1.337 0.293 2.541", "O -0.103 -1.926 0.865", "O 1.568 -0.260 2.737", "Cl 0.356 1.992 4.537", "O 0.886 0.409 -2.563", "O 0.476 2.281 1.434", "O 1.970 0.177 -0.178", "H -2.806 0.934 -3.769", "H -1.203 -2.769 -2.108", "H -0.462 -1.731 -4.427", "H -1.000 0.793 3.323", "H -0.512 -2.095 -0.034", "H 0.709 -2.454 0.898", "H 2.498 -0.100 2.513", "H 1.358 0.391 3.451", "H -1.353 1.457 -0.476", "H -1.591 -0.580 2.882", "H 1.314 0.116 -3.383", "H 0.510 2.424 2.410", "H 1.319 2.621 1.092", "H 2.498 -0.634 -0.110", "H 1.671 0.233 -1.133"], "saddle 1": ["O -0.076 -0.128 -2.679", "Sn -0.132 1.465 -1.026", "O 0.254 1.550 2.924", "O 1.701 0.733 -0.410", "O -0.980 -0.103 0.100", "Zn -0.130 -1.668 0.899", "O -0.349 2.700 0.597", "O -1.074 -3.444 1.106", "O 1.778 -1.714 0.253", "Cl -0.219 -3.084 -1.800", "O 0.861 2.700 -2.312", "O 0.013 -1.054 2.829", "O -2.001 1.900 -1.724", "H -0.127 -1.075 -2.372", "H 0.023 1.992 2.054", "H 2.413 1.074 -0.974", "H 0.162 3.516 0.485", "H -1.975 -3.408 1.472", "H -1.152 -3.764 0.180", "H 1.744 -2.259 -0.556", "H 1.880 -0.743 -0.071", "H -1.908 -0.229 -0.151", "H -0.338 1.947 3.581", "H 0.225 3.217 -2.831", "H 0.111 -0.049 2.891", "H 0.746 -1.437 3.338", "H -2.165 1.437 -2.560", "H 0.713 -0.072 -3.243"], "intermediate 1": ["O 2.084 0.094 -1.612", "Sn 0.869 1.314 -0.487", "O 2.342 2.254 0.561", "O 0.690 2.878 -1.779", "O 0.776 -0.238 0.929", "Zn 0.160 -2.137 0.603", "O 1.772 -2.385 -0.833", "O -0.543 2.432 0.964", "O -1.688 -1.747 1.713", "Cl 0.720 -3.946 1.867", "O -0.924 0.580 -1.257", "O -1.072 -2.018 -1.077", "O -2.580 0.658 0.815", "H 1.953 0.237 -2.562", "H 2.744 1.643 1.197", "H 1.449 3.475 -1.693", "H 2.591 -2.679 -0.406", "H -0.141 2.602 1.832", "H -1.376 1.919 1.128", "H -1.543 -1.712 2.671", "H -2.088 -0.873 1.467", "H 0.416 0.086 1.769", "H 1.961 -1.462 -1.193", "H -1.172 1.043 -2.073", "H -1.068 -1.031 -1.286", "H -0.667 -2.450 -1.844", "H -3.514 0.865 0.665", "H -2.147 0.599 -0.082"], "saddle 2": ["O 1.548 -3.604 -0.118", "Sn 0.460 -1.916 -0.126", "O -1.559 -1.898 -0.332", "O 0.683 -1.556 -2.145", "O 1.256 -0.076 0.196", "Zn -0.454 1.693 0.930", "O 0.547 2.631 -0.727", "O -1.805 0.808 -0.443", "O -0.991 0.269 2.405", "Cl -1.606 3.546 1.707", "O 0.160 -2.052 1.913", "O 1.431 1.854 1.992", "O -0.198 0.909 -2.682", "H 1.917 -3.769 -1.002", "H -1.989 -2.249 0.465", "H 0.274 -2.250 -2.685", "H 0.198 3.520 -0.896", "H -1.861 -0.179 -0.336", "H -1.440 0.914 -1.351", "H -1.945 0.095 2.417", "H -0.552 -0.631 2.289", "H 1.635 0.286 -0.620", "H 0.374 2.110 -1.553", "H 0.993 -2.169 2.397", "H 1.334 1.649 2.936", "H 1.772 1.032 1.573", "H 0.143 -0.026 -2.575", "H -0.325 1.059 -3.630"], "the products' complex": ["O 2.005 -0.037 0.368", "Sn 0.265 -1.087 0.013", "O -1.295 -2.952 -2.876", "O 0.910 -1.988 -1.735", "O -0.523 0.399 -1.174", "Zn 0.380 3.315 1.037", "O -1.676 -2.273 -0.332", "O 2.128 2.499 0.470", "O -0.819 2.838 -0.516", "Cl 0.383 5.473 1.601", "O -0.833 -0.220 1.542", "O -0.103 2.023 2.506", "O 0.882 -2.632 1.201", "H 2.534 -0.437 1.075", "H -0.721 1.848 -0.782", "H 1.552 -2.685 -1.527", "H -1.732 -2.587 -1.280", "H 2.460 2.812 -0.386", "H 2.086 1.470 0.415", "H -0.378 -2.668 -2.599", "H -1.763 2.994 -0.356", "H -0.179 0.340 -2.078", "H -2.475 -1.748 -0.162", "H -0.921 -0.849 2.275", "H -0.809 2.335 3.094", "H -0.406 1.110 2.136", "H 0.282 -3.389 1.117", "H -1.235 -3.904 -3.044"]}, "run_times": ["search by a learned potential (OrbMol-v2) plus a model of solvation (28 atoms): 834 s on 32 vCPUs (AMD EPYC).", "convergence of saddles, with the descents to their ends, by B3LYP-D4 in C-PCM water, in PySCF, 4 runs (28 atoms): 707 to 1,037 s each on 16 vCPUs (AMD EPYC, Intel Xeon).", "relaxation of the lowest candidates by B3LYP-D4 in C-PCM water, in PySCF, 6 runs (28 atoms): 161 to 595 s each on 16 vCPUs (AMD EPYC, Intel Xeon).", "search by a learned potential (OrbMol-v2) plus a model of solvation, 6 runs (11 to 28 atoms): 124 to 2,261 s each on 16 vCPUs (AMD EPYC, Intel Xeon).", "vibrations by B3LYP-D4 in C-PCM water, in PySCF, 7 runs (28 atoms): 723 to 1,006 s each on 32 vCPUs (AMD EPYC, Intel Xeon).", "def2-TZVPD single points in PySCF, in four functionals in SMD water, and in ωB97M-V also in C-PCM and a vacuum, 10 runs (28 atoms): 719 to 1,164 s each on 8 vCPUs (AMD EPYC, Intel Xeon).", "relaxation of the lowest candidates by B3LYP-D4 in C-PCM water, in PySCF (17 atoms): 304 s on 8 vCPUs (AMD EPYC).", "vibrations by B3LYP-D4 in C-PCM water, in PySCF (17 atoms): 449 s on 16 vCPUs (AMD EPYC).", "relaxation of the lowest candidates by B3LYP-D4 in C-PCM water, in PySCF, 4 runs (2 to 11 atoms): 16 to 324 s each on 4 vCPUs (AMD EPYC).", "vibrations by B3LYP-D4 in C-PCM water, in PySCF, 4 runs (2 to 11 atoms): 7 to 170 s each on 4 vCPUs (AMD EPYC, Intel Xeon).", "search by a learned potential (OrbMol-v2) plus a model of solvation, 3 runs (2 to 10 atoms): 9 to 241 s each on 4 vCPUs (AMD EPYC).", "def2-TZVPD single points in PySCF, in four functionals in SMD water, and in ωB97M-V also in C-PCM and a vacuum, 5 runs (2 to 17 atoms): 9 to 752 s each on 4 vCPUs (AMD EPYC)."]}